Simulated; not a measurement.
{"formula": "Fe2O3", "space_group": "Ia-3", "property": "electric field gradients and quadrupole couplings", "method": {"name": "r²SCAN+U (U = 2.5 eV on Fe)", "program": "dft", "known_error": "In our tests on 74 crystals, none a known magnet or with a U, 83 quadrupole couplings lay typically 10% from the measured ones, but small ones can be far off, and in four salts with nearly degenerate d orbitals Fe's Mössbauer splittings were mostly 1.6 to 3 times too large."}, "notes": ["The gradients are for atoms at rest. Vzz is the tensor's principal value of largest size. A coupling is the size of eQVzz/h, for the isotope's tabulated quadrupole moment Q (Stone, IAEA, INDC(NDS)-0833, 2021). A site's number counts its element's sites in the structure's order.", "The remaining notes are on the crystal's structure and ground state.", "A real form can lie above another if it is made at high pressure or temperature. DFT can also misrank two forms, as r²SCAN puts rutile above anatase, and hcp Co above bcc.", "In our tests on oxides, the gap in r²SCAN with a U missed measured ones by 0.5 eV on average, and was about as often too wide as too narrow.", "r²SCAN+U can choose the wrong magnetic order, or give one to a crystal that really has none."], "caution": "Some of these results are doubtful; see the notes after them.", "values": {"sites": {"Fe1": {"Vzz_1e21_V_per_m2": 4.71, "asymmetry": 0.24}, "Fe2": {"Vzz_1e21_V_per_m2": 3.78, "asymmetry": 0.86}, "O": {"Vzz_1e21_V_per_m2": -2.9, "asymmetry": 0.36, "isotope": "17O", "quadrupole_coupling_size_MHz": 1.8, "highest_NQR_line_MHz": 0.527}}}, "structure": {"cell": {"a": 9.422}, "sites": [["Fe", "8a", 0, 0, 0], ["Fe", "24d", 0.284, 0, 0.25], ["O", "48e", 0.0944, 0.1424, 0.6314]], "relaxed_in": "r²SCAN+U (U = 2.5 eV on Fe)", "starting_structure": "a calculated one from the Materials Project"}, "ground_state": {"method": "r²SCAN+U", "program": "dft", "energy_above_hull_meV_per_atom": 39, "magnetic_order": "antiferromagnetic"}, "notes_on_the_results": {"notes": ["By Löwdin's projections, O's p orbital along the axis of Vzz holds 1.77 electrons, and the two across it 1.72 each on average. These counts move charge from anions to cations, so they compare only between sites with like neighbours, and to about 0.03 electron. In our tests an imbalance of under 0.2 electron followed the gradient poorly.", "The gradients are those of the magnetic state, whose order, uneven filling of the orbitals or slight distortion can give a site a gradient or an asymmetry that the structure's symmetry forbids. Where it makes a site's atoms differ, the largest is given. Vzz runs from −2.90 to −2.23 at O and from −3.21 to +3.78 at Fe2. An NQR line leaves out the hyperfine field of that order, which would split it.", "Where the asymmetry is near 1, Vzz's sign and axis say little.", "The remaining notes are on the crystal's structure and ground state.", "The crystal lies 39 meV per atom above another structure of this formula, a measured one (COD 2101167) in space group R-3c.", "In its magnetic order, a distortion strains the crystal by up to 0.6% and shifts atoms by up to 0.04 Å, which is averaged out in the structure that is given."]}, "run_times": {"this_property": ["r²SCAN+U single point with electric field gradients (80 atoms, 54 k-points, spin-polarised): 5.2 min on 16 vCPUs (AMD EPYC).", "r²SCAN+U single point (80 atoms, 54 k-points, spin-polarised): 6.7 min on 16 vCPUs (AMD EPYC).", "Together these used 3.2 vCPU-hours."]}}